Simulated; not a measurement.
{"material": "amorphous Ga₀.₉In₀.₁O₁.₅ on 4H-SiC", "family": "amorphous insulators on GaN and silicon carbide", "design": {"channel": "4H-SiC", "host": "Ga", "guest": "In", "share": 0.1, "nitrogen": 0}, "what": "one cell of amorphous Ga₀.₉In₀.₁O₁.₅", "formula": "Ga45In5O75", "method": "Quenched from the melt with the learned potential PET-MAD, which also gave the vibrations, and relaxed with its cell in r²SCAN (our DFT code). The gap with vibrations is from one snapshot, so its difference from the gap at rest is noisy. A gap is at Γ. It passes over one filled level for every 20 anions, and up to as many empty ones that are spread over fewer than ten atoms. The optical permittivity is from r²SCAN in VASP.", "check_against_measurements": {"summary": "Barriers for holes were compared with 18 photoemission values from three groups, mostly of simple oxides on GaN. A change of insulator within one group's values was 0.63 eV off, against 1.03 eV for predicting no change, but among the metal oxides alone it was hardly better than predicting no change. Barriers for electrons failed the same check (1.6 eV off, no better than no change), and oxynitrides, the interface's own dipole and the other properties are unchecked.", "properties": {"barrier for holes": {"bar": "missed, with an error in a change of 0.63 eV, where 0.5 was allowed and predicting no change gives 1.03", "least_change_taken_as_resolved": "0.65 eV"}}, "failed": {"barrier for electrons": "an error in a change of 1.63 eV, against a bar of 0.50 and 1.60 for predicting no change"}}, "known_limit": "Against 12 measured cases on GaN and SiC, ten of this method's conduction edges were within about 0.8 eV, as often high as low. MgO's was about 3 eV too low, and that of an oxide of Al and Ti 1.5 eV too high. So a change in the barrier for electrons between insulators was no better than predicting none.", "caveats": ["By our own rule, a cell is partly crystallised if its cations' strongest Bragg peak is over half a perfect crystal's. Glassy ones have 0.15 to 0.4 of it, and some lie between.", "The hybrid's gaps of these glasses can miss those of real films by about 2 eV either way. Silica's is 9.9 eV against a measured 8.9 (Afanas'ev and Stesmans, 2000), and MgO's barriers on GaN are 2.3 eV for holes and 0.1 for electrons, against a measured 1.2 and 2.8 (Supardan and colleagues, 2019)."], "quench_ps": 14.7, "partly_crystallised": false, "density_g_cm3": 5.307, "optical_permittivity_zz": 3.562, "gap_ev": {"r2scan": 2.574, "hse06": 3.702, "dielectric_dependent_pbe0": 4.742, "dielectric_dependent_pbe0_with_vibrations": 4.167}, "cations": {"Ga": {"anions_around": 4.533, "median_bond_angstrom": 1.88}, "In": {"anions_around": 5.6, "median_bond_angstrom": 2.15}}, "largest_force_left_ev_angstrom": 0.058, "structure_from_learned_potential": {"lattice_angstrom": [[11.579, 0.0, 0.0], [0.0, 11.579, 0.0], [0.0, 0.0, 11.579]], "sites_fractional": [["O", 0.1797, 0.5791, 0.1691], ["O", 0.5321, 0.418, 0.3387], ["O", 0.3128, 0.1543, 0.1051], ["O", 0.3074, 0.9002, 0.7107], ["Ga", 0.9732, 0.236, 0.2114], ["O", 0.5056, 0.9745, 0.2476], ["Ga", 0.9187, 0.7299, 0.0718], ["O", 0.6573, 0.2799, 0.8891], ["Ga", 0.3747, 0.0515, 0.7558], ["O", 0.2668, 0.1409, 0.6616], ["O", 0.0848, 0.7354, 0.0421], ["O", 0.8692, 0.0306, 0.8426], ["Ga", 0.4011, 0.7743, 0.7246], ["O", 0.7437, 0.6466, 0.6766], ["Ga", 0.4001, 0.5522, 0.522], ["O", 0.9374, 0.3684, 0.5739], ["Ga", 0.5362, 0.3222, 0.4667], ["Ga", 0.0579, 0.3807, 0.4717], ["Ga", 0.7914, 0.3031, 0.5546], ["Ga", 0.4361, 0.6728, 0.0264], ["Ga", 0.8679, 0.6003, 0.7645], ["In", 0.27, 0.321, 0.6256], ["Ga", 0.9143, 0.1245, 0.9591], ["Ga", 0.2198, 0.5038, 0.3041], ["O", 0.1612, 0.7918, 0.3123], ["Ga", 0.1537, 0.1368, 0.8021], ["Ga", 0.0862, 0.6821, 0.8919], ["O", 0.7568, 0.6908, 0.0485], ["Ga", 0.1797, 0.412, 0.8667], ["O", 0.351, 0.7437, 0.1526], ["O", 0.6462, 0.1908, 0.1644], ["Ga", 0.6284, 0.9114, 0.746], ["O", 0.2803, 0.0526, 0.3446], ["O", 0.1709, 0.6753, 0.7644], ["In", 0.7732, 0.7414, 0.3319], ["O", 0.9211, 0.6988, 0.8803], ["Ga", 0.6775, 0.8241, 0.0078], ["Ga", 0.1616, 0.0132, 0.2446], ["O", 0.4022, 0.8363, 0.4204], ["O", 0.5563, 0.2304, 0.6188], ["O", 0.0773, 0.4504, 0.3357], ["O", 0.2362, 0.3118, 0.9719], ["Ga", 0.7677, 0.5493, 0.1269], ["Ga", 0.5716, 0.564, 0.3014], ["O", 0.0561, 0.059, 0.7039], ["O", 0.4063, 0.396, 0.5378], ["O", 0.772, 0.0092, 0.2999], ["O", 0.124, 0.1694, 0.2201], ["O", 0.0873, 0.5179, 0.9355], ["O", 0.5489, 0.4691, 0.7485], ["O", 0.7166, 0.7937, 0.4918], ["Ga", 0.4812, 0.8195, 0.2136], ["Ga", 0.6346, 0.5431, 0.6231], ["O", 0.9146, 0.2722, 0.9045], ["O", 0.5485, 0.615, 0.5025], ["O", 0.7169, 0.188, 0.4676], ["O", 0.279, 0.0798, 0.8842], ["O", 0.8981, 0.1216, 0.1181], ["O", 0.914, 0.248, 0.3515], ["In", 0.3345, 0.2207, 0.2735], ["O", 0.7314, 0.4139, 0.0524], ["Ga", 0.2666, 0.7564, 0.4276], ["Ga", 0.0949, 0.9379, 0.9916], ["Ga", 0.6446, 0.0423, 0.2007], ["O", 0.4407, 0.6967, 0.861], ["Ga", 0.6199, 0.289, 0.0524], ["O", 0.5435, 0.8047, 0.6584], ["O", 0.5328, 0.799, 0.0591], ["Ga", 0.8746, 0.962, 0.1737], ["O", 0.0095, 0.9802, 0.2912], ["O", 0.9281, 0.066, 0.5194], ["O", 0.8888, 0.8018, 0.2135], ["O", 0.2978, 0.4343, 0.7686], ["O", 0.1053, 0.2963, 0.7676], ["O", 0.1711, 0.729, 0.5481], ["O", 0.0767, 0.8657, 0.8526], ["In", 0.1289, 0.8636, 0.6765], ["O", 0.5777, 0.7357, 0.3107], ["Ga", 0.7893, 0.3659, 0.9111], ["Ga", 0.1926, 0.7477, 0.1608], ["Ga", 0.8791, 0.0508, 0.6765], ["Ga", 0.4081, 0.5442, 0.8049], ["O", 0.3721, 0.6275, 0.6592], ["O", 0.5177, 0.0077, 0.7956], ["O", 0.6762, 0.4105, 0.5436], ["Ga", 0.4313, 0.0148, 0.3911], ["Ga", 0.3671, 0.2103, 0.9617], ["O", 0.0401, 0.3355, 0.1053], ["Ga", 0.5529, 0.3018, 0.7645], ["O", 0.4262, 0.2278, 0.8165], ["O", 0.3129, 0.5996, 0.395], ["Ga", 0.0627, 0.4938, 0.0983], ["O", 0.7334, 0.5697, 0.2786], ["O", 0.914, 0.8654, 0.682], ["O", 0.4607, 0.1868, 0.3947], ["Ga", 0.8498, 0.7535, 0.5828], ["Ga", 0.0329, 0.8579, 0.3942], ["O", 0.9626, 0.6308, 0.6418], ["Ga", 0.9465, 0.3161, 0.7378], ["O", 0.1647, 0.259, 0.4792], ["O", 0.7205, 0.9484, 0.0958], ["Ga", 0.555, 0.8002, 0.4943], ["O", 0.0793, 0.1056, 0.9642], ["O", 0.9262, 0.5695, 0.1153], ["In", 0.1128, 0.1011, 0.5309], ["O", 0.7237, 0.8438, 0.8571], ["Ga", 0.1209, 0.6046, 0.6292], ["O", 0.4679, 0.3196, 0.0425], ["O", 0.543, 0.9815, 0.4971], ["O", 0.7214, 0.0048, 0.6542], ["Ga", 0.4025, 0.4483, 0.1071], ["O", 0.1861, 0.9211, 0.1177], ["O", 0.8526, 0.4471, 0.7917], ["Ga", 0.842, 0.1127, 0.3962], ["Ga", 0.1591, 0.2148, 0.0696], ["O", 0.1581, 0.4647, 0.5735], ["O", 0.5099, 0.562, 0.1456], ["O", 0.3075, 0.3924, 0.2251], ["Ga", 0.6257, 0.0958, 0.5677], ["O", 0.8313, 0.2159, 0.688], ["O", 0.9344, 0.9004, 0.0215], ["O", 0.3621, 0.5348, 0.9766], ["O", 0.1289, 0.9301, 0.5024], ["O", 0.9271, 0.755, 0.4411], ["Ga", 0.8934, 0.8688, 0.848]]}, "structure_after_r2scan": {"lattice_angstrom": [[11.78, -0.25, -0.188], [-0.25, 11.304, -0.394], [-0.188, -0.394, 11.563]], "sites_fractional": [["O", 0.1672, 0.5737, 0.171], ["O", 0.542, 0.3893, 0.3274], ["O", 0.3287, 0.1684, 0.1047], ["O", 0.2934, 0.9027, 0.6883], ["Ga", 0.9919, 0.2556, 0.2385], ["O", 0.4948, 0.9629, 0.2416], ["Ga", 0.9113, 0.7275, 0.0596], ["O", 0.6591, 0.2933, 0.8804], ["Ga", 0.3711, 0.0539, 0.7502], ["O", 0.3146, 0.1387, 0.6302], ["O", 0.0721, 0.7248, 0.0387], ["O", 0.8734, 0.036, 0.8438], ["Ga", 0.4045, 0.8008, 0.7191], ["O", 0.7721, 0.6419, 0.6423], ["Ga", 0.3906, 0.5452, 0.5023], ["O", 0.9411, 0.3985, 0.5847], ["Ga", 0.5389, 0.3127, 0.4725], ["Ga", 0.0578, 0.3694, 0.4861], ["Ga", 0.8088, 0.3045, 0.545], ["Ga", 0.3968, 0.7035, 0.995], ["Ga", 0.8788, 0.6031, 0.7524], ["In", 0.2733, 0.3172, 0.627], ["Ga", 0.9251, 0.1379, 0.9703], ["Ga", 0.1996, 0.4928, 0.2994], ["O", 0.1373, 0.7752, 0.3134], ["Ga", 0.1339, 0.1488, 0.821], ["Ga", 0.0846, 0.6738, 0.8785], ["O", 0.7457, 0.6811, 0.0476], ["Ga", 0.2241, 0.4593, 0.8872], ["O", 0.3276, 0.7636, 0.1284], ["O", 0.5992, 0.1758, 0.1405], ["Ga", 0.6202, 0.9106, 0.7456], ["O", 0.2662, 0.0343, 0.3671], ["O", 0.2229, 0.615, 0.8138], ["In", 0.7593, 0.7723, 0.3241], ["O", 0.9022, 0.708, 0.8845], ["Ga", 0.6624, 0.8063, 0.005], ["Ga", 0.1552, 0.0292, 0.2516], ["O", 0.3855, 0.8253, 0.4044], ["O", 0.5602, 0.2308, 0.618], ["O", 0.0704, 0.4144, 0.3392], ["O", 0.2418, 0.3252, 0.9748], ["Ga", 0.7652, 0.5506, 0.1362], ["Ga", 0.5723, 0.5525, 0.3214], ["O", 0.068, 0.0546, 0.6968], ["O", 0.409, 0.3899, 0.5286], ["O", 0.763, 0.0043, 0.29], ["O", 0.1311, 0.1829, 0.2295], ["O", 0.0777, 0.5065, 0.9281], ["O", 0.5625, 0.4813, 0.7314], ["O", 0.7082, 0.8255, 0.4923], ["Ga", 0.4639, 0.7897, 0.2206], ["Ga", 0.645, 0.5416, 0.6035], ["O", 0.918, 0.2811, 0.9058], ["O", 0.5469, 0.5944, 0.4835], ["O", 0.7266, 0.1737, 0.47], ["O", 0.2716, 0.0945, 0.8669], ["O", 0.8978, 0.1349, 0.1269], ["O", 0.9179, 0.2398, 0.3744], ["In", 0.4484, 0.2493, 0.226], ["O", 0.7387, 0.403, 0.0626], ["Ga", 0.2413, 0.7629, 0.4381], ["Ga", 0.0918, 0.9377, 0.9889], ["Ga", 0.6315, 0.0289, 0.1932], ["O", 0.4432, 0.7055, 0.8444], ["Ga", 0.6162, 0.2901, 0.0363], ["O", 0.5422, 0.7933, 0.6417], ["O", 0.5262, 0.7753, 0.0653], ["Ga", 0.8692, 0.972, 0.1645], ["O", 0.0024, 0.9942, 0.2985], ["O", 0.9015, 0.007, 0.52], ["O", 0.8843, 0.8096, 0.2076], ["O", 0.3389, 0.4159, 0.7796], ["O", 0.1155, 0.3005, 0.7667], ["O", 0.1693, 0.7202, 0.5693], ["O", 0.1119, 0.8425, 0.8567], ["In", 0.1083, 0.8652, 0.6776], ["O", 0.5793, 0.7594, 0.3243], ["Ga", 0.7974, 0.3741, 0.9137], ["Ga", 0.176, 0.7479, 0.1613], ["Ga", 0.8864, 0.0505, 0.6773], ["Ga", 0.4233, 0.5544, 0.7666], ["O", 0.3654, 0.6297, 0.6402], ["O", 0.4831, 0.9543, 0.7999], ["O", 0.6854, 0.4018, 0.5294], ["Ga", 0.4214, 0.0144, 0.3808], ["Ga", 0.3591, 0.218, 0.9562], ["O", 0.0485, 0.34, 0.1153], ["Ga", 0.55, 0.3097, 0.761], ["O", 0.4543, 0.2075, 0.8331], ["O", 0.2895, 0.596, 0.396], ["Ga", 0.0488, 0.4961, 0.0821], ["O", 0.7226, 0.5817, 0.2831], ["O", 0.9102, 0.8595, 0.6956], ["O", 0.4741, 0.1769, 0.3825], ["Ga", 0.8326, 0.7839, 0.5706], ["Ga", 0.0125, 0.8562, 0.3787], ["O", 0.0266, 0.6323, 0.7191], ["Ga", 0.9617, 0.3308, 0.7445], ["O", 0.1451, 0.2425, 0.5044], ["O", 0.7132, 0.9469, 0.0824], ["Ga", 0.5469, 0.818, 0.4813], ["O", 0.0778, 0.101, 0.963], ["O", 0.9173, 0.569, 0.1128], ["In", 0.1729, 0.074, 0.5272], ["O", 0.7052, 0.8365, 0.8553], ["Ga", 0.1721, 0.5967, 0.6582], ["O", 0.4755, 0.3495, 0.0592], ["O", 0.5269, 0.9854, 0.4989], ["O", 0.7099, 0.017, 0.6755], ["Ga", 0.3895, 0.4765, 0.1189], ["O", 0.167, 0.9248, 0.1267], ["O", 0.8496, 0.4515, 0.7914], ["Ga", 0.8517, 0.0924, 0.4044], ["Ga", 0.1981, 0.2694, 0.1181], ["O", 0.1781, 0.4599, 0.5724], ["O", 0.4693, 0.5903, 0.2085], ["O", 0.2969, 0.3869, 0.2154], ["Ga", 0.6325, 0.0941, 0.5663], ["O", 0.8602, 0.2158, 0.6722], ["O", 0.9315, 0.9032, 0.0159], ["O", 0.3469, 0.5461, 0.9882], ["O", 0.1176, 0.9053, 0.499], ["O", 0.9101, 0.7509, 0.4364], ["Ga", 0.8657, 0.8709, 0.8558]]}, "run_times": ["r²SCAN and HSE06 on the channel's crystal in our DFT code (8 atoms): 8 s on 16 vCPUs (Intel Xeon).", "melt, quench and vibrations of the glass with PET-MAD, 6 runs (125 atoms): 2,489 to 2,679 s each on 4 vCPUs (AMD EPYC).", "r²SCAN relaxation of the glass in our DFT code, 6 runs (125 atoms): 216 to 1,384 s each on 16 vCPUs (AMD EPYC, Intel Xeon).", "levels of the glass in our DFT code, once with HSE06 and twice with dielectric-dependent PBE0, 6 runs (125 atoms): 397 to 1,315 s each on 16 vCPUs (AMD EPYC, Intel Xeon).", "melt and quench of the insulator on the channel with PET-MAD, 10 runs (295 atoms): 1,410 to 2,205 s each on 16 vCPUs (AMD EPYC).", "r²SCAN relaxation of the stack in our DFT code, 10 runs (391 atoms): 212 to 518 s each on 16 vCPUs (Intel Xeon)."]}